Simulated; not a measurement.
{"title": "Surface group's replacement, on amorphous SiO₂ with 4.1 OH per nm²: MeSO₃H replaces a surface OH with O₃SMe, releasing H₂O", "sort": "surface group's replacement", "process": "Steps of this sort occur in a surface's treatment before or during atomic layer deposition. These molecules and this surface are one of many combinations that were calculated for comparison, and need not be a working process.", "equation": "OH* + MeSO₃H → O₃SMe* + H₂O", "notation": "A star marks what is bound to the surface.", "surface": "amorphous SiO₂ with 4.1 OH per nm²", "molecules": ["MeSO₃H, methanesulfonic acid", "H₂O, water"], "series": [{"series": "on several surfaces: MeSO₃H replaces a surface OH with O₃SMe, releasing H₂O", "what_changes": "the surface", "here": "amorphous SiO₂ with 4.1 OH per nm²"}, {"series": "on amorphous SiO₂ with 4.1 OH per nm²: HY replaces a surface OH with Y, releasing H₂O", "what_changes": "the molecule HY", "here": "MeSO₃H"}], "method": {"slab": "The slab was cut from a glass that the learned potential PET-MAD-S 1.6 quenched from the melt, and that r²SCAN+rVV10 relaxed to zero stress. Its lower part is held, and the cut bonds there are capped with H or OH. That potential chose which silanols to condense, and annealed the top, and r²SCAN+rVV10 then chose among several forms. This is one patch of 1.5 nm² of one glass, whose sites differ from each other and from other patches'. It has strained small rings, and hollows about 5 Å deep. For this record DFT relaxed all but the 34 held atoms of the slab's 101 (Si₂₉H₁₂O₆₀), in a periodic cell of 12.05 by 12.04 Å at 91° (1.45 nm²) that is 27.5 Å high.", "dft": "Plane-wave PAW DFT in our DFT code, with a cutoff of 540 eV (around which the plane waves fade out), the Γ point alone, Gaussian smearing of 0.01 eV and a dipole correction. Each gas is one molecule in a box, at the same cutoff. Structures were converged on r²SCAN+rVV10's own forces, to 0.03 eV/Å unless a doubt says otherwise, by our optimiser, in which a learned potential only chooses the next point. Each energy is then a single point with a search for lower electronic states, magnetic ones included. The values in HSE06-D3(BJ), rev-vdW-DF2, RPBE and ωB97M-V are such single points on r²SCAN+rVV10's structures, and not those methods' own minima or saddles. RPBE has no dispersion term, so can put a state that dispersion binds, as it does a large adsorbed molecule, far too high.", "search": "Paths were searched with the potential PET-MAD (PET-MAD-S 1.6, learned from r²SCAN without spin), with D3(BJ) added. From 6 choices of reacting atoms it relaxed 224 poses with the bonds half made, tried to climb from 32 of them to saddles, and drove the bonds from 20 other starts, and found 38 paths, repeats included. The choices were of these sorts: in place of an OH bonded to one Si, with the molecule's hydrogen going straight to the OH; in place of an OH bonded to one Si, with the acid's other oxygen binding. A second learned potential made 185 further searches for saddles and relaxed 200 poses of the adsorbed gas. 5 of the lowest paths were then tried in DFT. The record gives one that runs downhill from the gas if there is one, and otherwise the lowest, preferring those without side reactions. Each saddle has a negative curvature in DFT, and was followed down on both sides. A lower path, or another reaction altogether, may exist. Any barrier between the gas and the path's start wasn't searched for in DFT.", "clusters": "A value “on a cluster” is the slab's in ωB97M-V, plus the named method's less ωB97M-V's on CH8O7SSi, which is cut from each structure around the reacting atoms, with H on its 3 cut bonds. A gas is its own cluster. Those runs are our DFT code's, all-electron and scalar-relativistic, with the functionals in x2c-TZVPPall with added diffuse functions, and with no counterpoise correction. CCSD(T) is on restricted Hartree–Fock orbitals, with a frozen core and frozen natural orbitals, in x2c-TZVPPall, and MP2 adds the step to x2c-QZVPPall with diffuse functions, without extrapolating. Whatever the cluster leaves out, such as most of a molecule's binding by dispersion, stays the hybrid's. As a test of the cut, the change from r²SCAN+rVV10 to ωB97M-V in the barrier differs by 0.00 eV between cluster and slab, or 0% of that value.", "zero_point_terms": "They are harmonic, from the vibrations of 15 atoms at and around the reacting bonds, with all the others held. Each is for r²SCAN+rVV10's own states, and needn't suit a method whose value is between others.", "warnings": "The optimiser's points go through the program's interface for dynamics, which can warn of a trajectory's energy whenever the search jumps to an unrelated structure. A real change of electronic state at a given structure shows against its single point, and is then listed as a doubt."}, "known_errors": ["This sort of step hasn't been checked against measurements. Where 17 of our saddles' energies from the gas were set against experiments, mostly for small molecules on silicon and metals, r²SCAN+rVV10 was off by 0.38 eV on average (70% of their mean size), and too low in 16. On the same structures the error was 0.30 eV (55%) in rev-vdW-DF2, 0.28 eV (51%) in RPBE.", "In 97 random steps of this kind, searched with one potential, a second search with twice the tries found a path more than 0.1 eV lower, or one with no barrier, in 16, where barriers averaged 0.9 eV. Three slower ones hadn't ended, and neither search can find a mechanism that wasn't among its routes.", "On our structures, mostly of non-metals, VASP's single points repeated 133 of r²SCAN+rVV10's barriers to 0.008 eV on average (1% of their mean size), and 159 reaction energies to 0.012 eV (1%). A finer k-mesh moved such values by under 0.01 eV on average (under 1%), and by 0.17 eV at most.", "Energies are electronic ones, extrapolated to no smearing, with no zero-point, thermal or entropy terms and no spin–orbit coupling. They hold for this slab and coverage, and the slab's size wasn't varied for this case."], "reacting_bonds": {"site_and_mechanism": "in place of an OH bonded to one Si, with the acid's other oxygen binding", "bonds_to_form": ["H110–O92", "Si71–O104"], "bonds_to_break": ["O106–H110", "Si71–O92"]}, "outcome": "Two saddles were found on the path.", "values": [{"quantity": "barrier"}, {"quantity": "saddle's energy from the gas"}, {"quantity": "reverse barrier"}, {"quantity": "adsorption energy", "definition": "The energy of the adsorbed complex less that of the reactants apart. It's negative where the gas binds, before it reacts. Only places near the reacting sites were searched.", "eV": {"r²SCAN+rVV10": -1.13, "CCSD(T) on a cluster": -1.13, "HSE06-D3(BJ)": -1.21, "rev-vdW-DF2": -1.07, "RPBE": -0.27, "ωB97M-V": -1.13}, "agreement": "The slab's 4 methods with dispersion agree on the sign, and span 0.14 eV, or 12% of r²SCAN+rVV10's value. RPBE, without dispersion, has the same sign as r²SCAN+rVV10.", "zero_point_term_to_add_eV": {"r²SCAN+rVV10": 0.05}}, {"quantity": "reaction energy", "definition": "The energy of the products apart less that of the reactants apart. It's negative where the step releases energy. The surface after was relaxed from this path's end, and may not be in its lowest form.", "eV": {"r²SCAN+rVV10": -0.38, "CCSD(T) on a cluster": -0.43, "HSE06-D3(BJ)": -0.48, "rev-vdW-DF2": -0.37, "RPBE": 0.0, "ωB97M-V": -0.41}, "agreement": "The slab's 4 methods with dispersion agree on the sign, and span 0.11 eV, or 29% of r²SCAN+rVV10's value.", "zero_point_term_to_add_eV": {"r²SCAN+rVV10": -0.04}}, {"quantity": "reaction energy to the lowest product found", "definition": "The same equation's energy, to the lowest product of a separate search over sites and conformers, which a learned potential proposed and DFT relaxed. No path to that product was calculated. This case's series take this value. Its route or site, before it relaxed: in place of an OH bonded to one Si, with the acid's other oxygen binding. In it Si71 is bonded to O78, O65, O66 and O104; O104 is bonded to S103 and Si71; O106 is bonded to S103. It's the lower of the two in r²SCAN+rVV10, but in RPBE the product of the plain reaction energy lies lower.", "eV": {"r²SCAN+rVV10": -0.46, "HSE06-D3(BJ)": -0.54, "rev-vdW-DF2": -0.4, "RPBE": 0.07, "ωB97M-V": -0.5}, "agreement": "The slab's 4 methods with dispersion agree on the sign, and span 0.14 eV, or 30% of r²SCAN+rVV10's value. RPBE, without dispersion, has the opposite sign to r²SCAN+rVV10."}, {"quantity": "reaction energy before anything leaves", "definition": "The energy of the path's end less that of the reactants apart.", "eV": {"r²SCAN+rVV10": -0.97, "CCSD(T) on a cluster": -0.93, "HSE06-D3(BJ)": -1.02, "rev-vdW-DF2": -0.88, "RPBE": -0.22, "ωB97M-V": -0.92}, "agreement": "The slab's 4 methods with dispersion agree on the sign, and span 0.14 eV, or 14% of r²SCAN+rVV10's value. RPBE, without dispersion, has the same sign as r²SCAN+rVV10.", "zero_point_term_to_add_eV": {"r²SCAN+rVV10": 0.07}}, {"quantity": "desorption energy of what leaves", "definition": "The energy of the products apart less that of the path's end. It includes the surface's relaxation afterwards, and no barrier to it was searched for.", "eV": {"r²SCAN+rVV10": 0.59, "CCSD(T) on a cluster": 0.5, "HSE06-D3(BJ)": 0.54, "rev-vdW-DF2": 0.51, "RPBE": 0.22, "ωB97M-V": 0.51}, "agreement": "The slab's 4 methods with dispersion agree on the sign, and span 0.08 eV, or 14% of r²SCAN+rVV10's value. RPBE, without dispersion, has the same sign as r²SCAN+rVV10.", "zero_point_term_to_add_eV": {"r²SCAN+rVV10": -0.12}}], "notes": ["Where two minima follow each other on the path, the saddle between them wasn't located. They can differ in conformation or in bonding."], "states": {"about": "All of these are r²SCAN+rVV10's, unless a key names another method. An atom's number is its place in the cell, and a bonded neighbour is any atom within about 1.3 times the sum of the covalent radii, which at a saddle can be a mere contact. Energies count from the surface before the step, with any arriving gas far away. An imaginary wavenumber is from DFT's curvature along a direction that the optimiser's model gave, so its size is a lower limit. Stiff vibrations are the harmonic ones above 1300 cm⁻¹, of the atoms around the reacting bonds alone. A slab's gap and edges are those of the whole thin slab at its k-points, surface states and underside included, so they aren't the material's own. Where a molecule has no bound empty level, its LUMO is a state of its box. The dipole is the whole cell's, and is positive where its positive end is on top.", "in_order": [{"state": "the surface before the step", "is": "a minimum", "lengths_Å": {"Si71–O92": 1.62}, "stiff_vibrations_per_cm": [3892], "bonded_neighbours_Å": {"Si71": "O65 1.61, O78 1.61, O92 1.62, O66 1.65", "O92": "H93 0.96, Si71 1.62"}, "bader_charges_e": {"Si71": 3.35, "O92": -1.44}, "gap_eV": {"r²SCAN+rVV10": 6.22, "HSE06-D3(BJ)": 7.34}, "band_edges_from_the_vacuum_eV": {"r²SCAN+rVV10": {"highest_filled": -8.15, "lowest_empty": -1.93}, "HSE06-D3(BJ)": {"highest_filled": -9.09, "lowest_empty": -1.75}}, "dipole_e_Å": -0.49}, {"state": "the arriving gas", "is": "a molecule of CH₄SO₃", "lengths_Å": {"O106–H110": 0.97}, "stiff_vibrations_per_cm": [1343, 1415, 1451, 1457, 3065, 3161, 3172, 3765], "bonded_neighbours_Å": {"O104": "S103 1.42", "O106": "H110 0.97, S103 1.61", "H110": "O106 0.97"}, "bader_charges_e": {"O104": -1.37, "O106": -1.24, "H110": 0.62}, "homo_lumo_gap_eV": {"r²SCAN+rVV10": 7.47, "HSE06-D3(BJ)": 8.05}}, {"state": "the adsorbed complex", "is": "a minimum off the path, the lowest that was found with the gas whole, which may lie at another site", "energy_eV": -1.13, "lengths_Å": {"O106–H110": 1.0, "H110–O92": 1.66, "O105–H101": 1.71}, "bonded_neighbours_Å": {"O92": "H93 0.96, Si71 1.64", "H101": "O100 0.98", "O105": "S103 1.45", "O106": "H110 1.00, S103 1.57", "H110": "O106 1.00"}, "bader_charges_e": {"O92": -1.43, "H101": 0.67, "O105": -1.41, "O106": -1.31, "H110": 0.66, "sum over the atoms from the gas": -0.01}, "gap_eV": {"r²SCAN+rVV10": 5.86, "HSE06-D3(BJ)": 6.98}, "dipole_e_Å": -0.82}, {"state": "the path's start", "is": "a minimum", "energy_eV": -0.98, "lengths_Å": {"H110–O92": 1.74, "Si71–O104": 3.94, "O106–H110": 1.0, "Si71–O92": 1.63}}, {"state": "saddle 1", "is": "a saddle", "energy_eV": -0.26, "lengths_Å": {"H110–O92": 1.13, "Si71–O104": 2.05, "O106–H110": 1.28, "Si71–O92": 1.73}, "angles_deg": {"O106–H110–O92": 165, "Si71–O92–H110": 117, "O92–Si71–O104": 81}, "imaginary_wavenumber_per_cm": 178, "bonded_neighbours_Å": {"Si71": "O65 1.62, O66 1.65, O78 1.68, O92 1.73, O104 2.05", "O92": "H93 0.99, H110 1.13, Si71 1.73", "O104": "S103 1.50, Si71 2.05", "O106": "S103 1.51", "H110": "O92 1.13"}, "bader_charges_e": {"Si71": 3.35, "O92": -1.41, "O104": -1.45, "O106": -1.38, "H110": 0.66}, "gap_eV": {"r²SCAN+rVV10": 5.93, "HSE06-D3(BJ)": 7.03}, "dipole_e_Å": -0.66}, {"state": "intermediate 1", "is": "a minimum", "energy_eV": -0.27, "lengths_Å": {"H110–O92": 1.04, "Si71–O104": 1.91, "O106–H110": 1.46, "Si71–O92": 1.78}}, {"state": "intermediate 2", "is": "a minimum", "energy_eV": -0.62, "lengths_Å": {"H110–O92": 1.03, "Si71–O104": 1.92, "O106–H110": 3.08, "Si71–O92": 1.79}}, {"state": "saddle 2", "is": "a saddle", "energy_eV": -0.3, "lengths_Å": {"H110–O92": 0.98, "Si71–O104": 1.73, "O106–H110": 2.88, "Si71–O92": 2.18}, "angles_deg": {"O106–H110–O92": 87, "Si71–O92–H110": 121, "O92–Si71–O104": 79}, "imaginary_wavenumber_per_cm": 135, "bonded_neighbours_Å": {"Si71": "O65 1.61, O78 1.65, O66 1.67, O104 1.73, O92 2.18", "O92": "H110 0.98, H93 0.98, Si71 2.18", "O104": "S103 1.57, Si71 1.73", "O106": "S103 1.44", "H110": "O92 0.98"}, "bader_charges_e": {"Si71": 3.35, "O92": -1.3, "O104": -1.49, "O106": -1.39, "H110": 0.64}, "gap_eV": {"r²SCAN+rVV10": 6.37, "HSE06-D3(BJ)": 7.52}, "dipole_e_Å": -0.45}, {"state": "the path's end", "is": "a minimum", "energy_eV": -0.97, "lengths_Å": {"H110–O92": 0.97, "Si71–O104": 1.66, "O106–H110": 3.59, "Si71–O92": 5.44}, "bonded_neighbours_Å": {"Si71": "O65 1.60, O78 1.60, O66 1.63, O104 1.66", "O92": "H93 0.96, H110 0.97", "O104": "S103 1.57, Si71 1.66", "O106": "S103 1.44", "H110": "O92 0.97"}, "bader_charges_e": {"Si71": 3.36, "O92": -1.18, "O104": -1.51, "O106": -1.39, "H110": 0.62}, "gap_eV": {"r²SCAN+rVV10": 6.05, "HSE06-D3(BJ)": 7.22}, "dipole_e_Å": -0.59}, {"state": "the surface after the step", "is": "a minimum", "lengths_Å": {"Si71–O104": 1.66}, "stiff_vibrations_per_cm": [1348, 1371, 1450, 1451, 3056, 3161, 3171], "bonded_neighbours_Å": {"Si71": "O78 1.60, O65 1.60, O66 1.63, O104 1.66", "O104": "S103 1.58, Si71 1.66", "O106": "S103 1.45"}, "bader_charges_e": {"Si71": 3.36, "O104": -1.51, "O106": -1.39}, "gap_eV": {"r²SCAN+rVV10": 6.21, "HSE06-D3(BJ)": 7.38}, "band_edges_from_the_vacuum_eV": {"r²SCAN+rVV10": {"highest_filled": -8.34, "lowest_empty": -2.12}, "HSE06-D3(BJ)": {"highest_filled": -9.29, "lowest_empty": -1.91}}, "dipole_e_Å": -0.67}, {"state": "the leaving gas", "is": "a molecule of H₂O", "lengths_Å": {"H110–O92": 0.96}, "stiff_vibrations_per_cm": [1642, 3810, 3911], "bonded_neighbours_Å": {"O92": "H93 0.96, H110 0.96", "H110": "O92 0.96"}, "bader_charges_e": {"O92": -1.13, "H110": 0.57}, "homo_lumo_gap_eV": {"r²SCAN+rVV10": 7.22, "HSE06-D3(BJ)": 7.97}}]}, "structures": {"about": "Positions in Å of the reacting groups and the atoms that hold them, with the vacuum along +z. The slab is periodic in its plane, so two bonded atoms may be printed a cell apart. The minima and saddles are r²SCAN+rVV10's.", "the path's start": "O65 10.71 1.82 13.40; O66 10.57 -0.82 13.90; Si71 10.29 0.69 14.47; O78 8.74 0.97 14.82; O92 11.17 0.97 15.80; H93 12.00 0.48 15.96; C102 15.45 2.90 15.36; S103 14.10 2.28 16.30; O104 13.90 0.88 16.00; O105 14.21 2.71 17.65; O106 12.87 3.06 15.60; H107 15.32 2.62 14.32; H108 16.34 2.44 15.78; H109 15.49 3.98 15.49; H110 12.11 2.42 15.59", "saddle 1": "O65 10.68 1.91 13.42; O66 10.70 -0.82 14.01; Si71 10.43 0.73 14.50; O78 8.75 0.67 14.47; O92 10.36 1.34 16.12; H93 9.50 1.77 16.33; C102 14.60 2.26 15.30; S103 13.26 1.38 16.02; O104 12.44 0.79 14.91; O105 13.77 0.41 16.92; O106 12.41 2.45 16.65; H107 14.23 3.00 14.60; H108 15.25 1.54 14.81; H109 15.12 2.73 16.13; H110 11.25 1.94 16.49", "saddle 2": "O65 10.65 1.93 13.43; O66 10.56 -0.74 13.93; Si71 10.38 0.81 14.56; O78 8.74 0.79 14.74; O92 10.09 2.22 16.20; H93 9.15 2.36 16.45; C102 14.37 0.98 16.08; S103 12.80 1.76 16.10; O104 11.90 0.69 15.37; O105 12.37 1.87 17.47; O106 12.86 2.97 15.32; H107 14.75 0.97 15.06; H108 14.27 -0.03 16.48; H109 15.00 1.59 16.73; H110 10.65 2.17 17.00", "the path's end": "O65 10.69 1.83 13.38; O66 10.54 -0.83 13.85; Si71 10.28 0.67 14.41; O78 8.78 0.95 14.88; O92 9.51 4.83 17.85; H93 9.47 3.89 18.07; C102 13.50 1.04 16.98; S103 12.10 1.93 16.41; O104 11.33 0.76 15.70; O105 11.32 2.40 17.50; O106 12.54 2.88 15.41; H107 14.05 0.64 16.13; H108 13.16 0.24 17.64; H109 14.12 1.75 17.53; H110 10.38 4.93 17.42"}, "run_times": ["search for the step's paths with the learned potential PET-MAD and D3(BJ) (110 atoms): 4,466 s on 16 vCPUs (AMD EPYC).", "first guesses at the step's saddles with the learned potential PET-MAD and D3(BJ) (110 atoms): 689 s on 16 vCPUs (AMD EPYC).", "searches for saddles and their ends with a learned potential, and not DFT, 3 runs (110 atoms): 47 to 164 s each on one shared H100.", "turning groups about their bonds, with no energies: 2 s on 4 vCPUs (AMD EPYC).", "relaxations with a learned potential, and not DFT, 2 runs (107 to 110 atoms): 30 to 39 s each on one shared H100.", "checks of the proposed structures with the learned potential PET-MAD and D3(BJ), 2 runs (110 atoms): 45 to 512 s each on 8 vCPUs (AMD EPYC).", "r²SCAN+rVV10 relaxation in our DFT code, with the learned potential PET-MAD choosing the steps, 10 runs (101 to 110 atoms): 30 to 154 s each on 16 vCPUs (AMD EPYC, Intel Xeon).", "r²SCAN+rVV10 single point in our DFT code, with a search for lower electronic states, 16 runs (101 to 110 atoms): 40 to 87 s each on 16 vCPUs (AMD EPYC).", "r²SCAN+rVV10 relaxation of a molecule in our DFT code, with the learned potential PET-MAD choosing the steps, 2 runs (3 to 9 atoms): 13 to 24 s each on 8 vCPUs (AMD EPYC).", "r²SCAN+rVV10 single point of a molecule in our DFT code, with a search for lower electronic states, 2 runs (3 to 9 atoms): 28 to 36 s each on 8 vCPUs (AMD EPYC, Intel Xeon).", "r²SCAN+rVV10 search for saddles and their ends in our DFT code, with the learned potential PET-MAD choosing the steps (110 atoms): 1,546 s on 16 vCPUs (AMD EPYC).", "search for the lowest product with the learned potential PET-MAD and D3(BJ) (110 atoms): 349 s on 16 vCPUs (AMD EPYC).", "rev-vdW-DF2 single point in our DFT code, with a search for lower electronic states, 2 runs (101 to 107 atoms): 30 to 48 s each on 16 vCPUs (AMD EPYC).", "RPBE single point in our DFT code, with a search for lower electronic states, 2 runs (101 to 107 atoms): 18 to 32 s each on 16 vCPUs (AMD EPYC, Intel Xeon).", "HSE06-D3(BJ) single point in our DFT code, with a search for lower electronic states, 2 runs (101 to 107 atoms): 14 to 15 s each on one H200.", "ωB97M-V single point in our DFT code, with a search for lower electronic states, 2 runs (101 to 107 atoms): 27 to 30 s each on one H200.", "rev-vdW-DF2 single point of a molecule in our DFT code, with a search for lower electronic states, 2 runs (3 to 9 atoms): 15 to 20 s each on 8 vCPUs (AMD EPYC).", "RPBE single point of a molecule in our DFT code, with a search for lower electronic states, 2 runs (3 to 9 atoms): 8 to 9 s each on 8 vCPUs (AMD EPYC).", "HSE06-D3(BJ) single point of a molecule in our DFT code, with a search for lower electronic states, 2 runs (3 to 9 atoms): 10 to 21 s each on 8 vCPUs (AMD EPYC).", "ωB97M-V single point of a molecule in our DFT code, with a search for lower electronic states, 2 runs (3 to 9 atoms): 55 to 59 s each on 8 vCPUs (AMD EPYC).", "rev-vdW-DF2 single points on 5 structures in our DFT code, with a search for lower electronic states (110 atoms): 239 s on 16 vCPUs (AMD EPYC).", "RPBE single points on 5 structures in our DFT code, with a search for lower electronic states (110 atoms): 134 s on 16 vCPUs (AMD EPYC).", "HSE06-D3(BJ) single points on 5 structures in our DFT code, with a search for lower electronic states (110 atoms): 74 s on one H200.", "ωB97M-V single points on 5 structures in our DFT code, with a search for lower electronic states (110 atoms): 131 s on one H100.", "r²SCAN+rVV10 force constants by finite differences in our DFT code, 6 runs (101 to 110 atoms): 340 to 1,758 s each on 16 vCPUs (AMD EPYC, Intel Xeon).", "r²SCAN+rVV10 force constants by finite differences in our DFT code, 2 runs (3 to 9 atoms): 32 to 185 s each on 8 vCPUs (AMD EPYC).", "single points of a molecule or a capped cluster in HSE06-D3(BJ), ωB97M-V, r²SCAN+rVV10, in a triple-zeta basis, in our DFT code, 8 runs (3 to 18 atoms): 7 to 39 s each on 8 vCPUs (AMD EPYC, Intel Xeon).", "CCSD(T) of a molecule or a capped cluster in a triple-zeta basis, with MP2 in a quadruple-zeta one, in our DFT code, 3 runs (3 to 9 atoms): 6 to 60 s each on 8 vCPUs (AMD EPYC, Intel Xeon).", "CCSD(T) of a molecule or a capped cluster in a triple-zeta basis, with MP2 in a quadruple-zeta one, in our DFT code, 4 runs (18 atoms): 34 to 53 s each on 32 vCPUs (AMD EPYC, Intel Xeon).", "CCSD(T) of a molecule or a capped cluster in a triple-zeta basis, with MP2 in a quadruple-zeta one, in our DFT code (15 atoms): 47 s on 16 vCPUs (AMD EPYC)."]}